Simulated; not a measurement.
{"formula": "C22H16N2O14", "space_group": "P-1", "property": "Bader charges", "method": {"name": "r²SCAN+rVV10, with Bader's analysis of the density", "program": "our DFT code", "known_error": "In our tests on over 100 crystals, our DFT code's and VASP's mean charges of an element differed by 0.01 e in the median, and by about 0.3 e at most, in perchlorates, where our DFT code's match a calculation with all the electrons."}, "notes": ["Sites are numbered by element in the order of the structure's list, and are given only where an element's atoms differ by 0.05 e or more.", "A Bader charge is not an oxidation state: in a salt it's usually smaller, and in an alloy it also counts how the atoms share the space.", "Our own script averages the atoms' charges, and gives any maximum of the density on a bond between two like atoms of a non-metal or metalloid to those atoms.", "The remaining notes are on the crystal's structure and ground state.", "In a crystal of molecules, the gap in r²SCAN+rVV10 was typically 35 to 45% narrower than by G₀W₀ in our tests."], "structure": {"cell": {"a": 7.714, "b": 7.996, "c": 8.558, "alpha": 78.73, "beta": 80, "gamma": 81.07}, "sites": [["C", "2i", 0.0257, 0.072, 0.3421], ["C", "2i", 0.0425, 0.1628, 0.4575], ["C", "2i", 0.1594, 0.5488, 0.0591], ["C", "2i", 0.2967, 0.4204, 0.991], ["C", "2i", 0.3185, 0.4193, 0.826], ["C", "2i", 0.3308, 0.9121, 0.8811], ["C", "2i", 0.4089, 0.3095, 0.0874], ["C", "2i", 0.4306, 0.7988, 0.1481], ["C", "2i", 0.4536, 0.3081, 0.7566], ["C", "2i", 0.4533, 0.799, 0.9832], ["C", "2i", 0.4679, 0.2982, 0.5832], ["H", "2i", 0.0438, 0.1245, 0.2147], ["H", "2i", 0.0611, 0.6281, 0.2542], ["H", "2i", 0.0801, 0.2913, 0.4291], ["H", "2i", 0.1299, 0.0792, 0.8782], ["H", "2i", 0.2302, 0.5052, 0.7517], ["H", "2i", 0.3243, 0.884, 0.2018], ["H", "2i", 0.3895, 0.8182, 0.5788], ["H", "2i", 0.3928, 0.3113, 0.2155], ["O", "2i", 0.029, 0.1776, 0.7251], ["O", "2i", 0.0821, 0.6689, 0.9759], ["O", "2i", 0.1328, 0.5233, 0.2191], ["O", "2i", 0.2068, 0.012, 0.958], ["O", "2i", 0.3442, 0.9152, 0.7358], ["O", "2i", 0.356, 0.3677, 0.4992], ["O", "2i", 0.3853, 0.7985, 0.4688], ["N", "2i", 0.0154, 0.0913, 0.6153]], "relaxed_in": "r²SCAN+rVV10", "starting_structure": "a measured one from the Crystallography Open Database"}, "values": {"mean_charges_e": {"C": 0.54, "H": 0.34, "O": -1.15, "N": -0.69}, "charges_of_unlike_sites_e": {"C1": 0.48, "C2": 0.5, "C3": 1.67, "C4": 0.01, "C5": -0.01, "C6": 1.67, "C7": -0.02, "C8": -0.02, "C9": 0.02, "C10": 0.0, "C11": 1.69, "H1": 0.21, "H2": 0.65, "H3": 0.21, "H4": 0.66, "H5": 0.11, "H6": 0.11, "H7": 0.66, "H8": 0.14, "O1": -0.64, "O2": -1.24, "O3": -1.22, "O4": -1.22, "O5": -1.26, "O6": -1.24, "O7": -1.23}, "mean_basin_volumes_Å3": {"C": 8.5, "H": 4.0, "O": 16.3, "N": 9.2}}, "ground_state": {"method": "r²SCAN+rVV10", "program": "our DFT code", "energy_above_hull_meV_per_atom": 237, "magnetic_order": "none"}, "run_times": {"this_property": ["Our DFT code, r²SCAN+rVV10 single point with Bader charges (54 atoms, 80 k-points): 48 s on 16 vCPUs (Intel Xeon)."]}}